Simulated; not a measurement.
{"formula": "ZrO2", "space_group": "P2_1/c", "property": "a dopant's or impurity's charge states, levels and formation energy", "of": {"defect": "Hf on Zr's site"}, "series": ["Guests on Zr's site in ZrO2 (P2_1/c)", "Hf on Zr's site in different crystals"], "results": {"r²SCAN": {"method": {"name": "r²SCAN supercell at one k-point, searched from several starting structures in PBEsol, corrected for its size, and set against HSE06's band edges, with the energies of the states that are stable or nearly so from a larger supercell of 144 atoms", "program": "VASP 6.6.1 for the supercells and the alignment of the band edges, and our DFT code for the host's permittivities, gap in HSE06 and competing phases, with our own scripts for the search, the relaxations and the size correction", "known_error": "As it's run here, against 33 measured levels of 4d and 5d metals on a site (21 in Si or Ge), this method was 0.18 eV off on average, or 14% of the gap (35% at worst), and mostly too high, where guessing mid-gap is 26% off. Any that it didn't find in the gap (5) count as at its edge. That passed our mark. The tests of the method as it's run here weren't blind: the calculation, and our rules for which values count, were refined after results on those cases had been seen, though nothing was fitted to them. Formation energies were checked only for 8 interstitial 3d metals in Si, and were 0.43 eV (16%) from measured ones on average, and mostly too low.", "formation_energies": "They are VASP's, all raised by 0.21 eV, which is our DFT code's difference from it on single points at a charge of 0, each with its own elements. That is because VASP's PAW files here are lighter."}, "values": {"host_band_gap_in_HSE06_eV": 5.21, "stable_charges": [0], "further_charges_may_be_stable": true, "transition_levels": [], "formation_energy_with_fermi_level_at_valence_band_top_eV": {"0": 0.01}, "formation_energy_with_fermi_level_in_mid_gap_eV": 0.01, "growth_for_these_energies": {"favours_the_defect": "most", "chemical_potentials_from_elements_at_0_K_eV": {"Hf": -0.57, "Zr": -0.41}, "in_equilibrium_with": ["solid HfO₂ from the Materials Project"]}}, "bader_charges": {"method": "Bader's partition of r²SCAN's density in our DFT code, on VASP's structures and spins, in units of e. They are usually much smaller than formal charges.", "by_the_cell's_charge": {"+2": {"guest": 2.71, "atom_that_it_replaces": 2.69, "nearest_neighbours": [{"element": "O", "count": 7, "mean_charge": -1.18, "in_the_perfect_crystal": -1.35}]}, "0": {"guest": 2.73, "atom_that_it_replaces": 2.69, "nearest_neighbours": [{"element": "O", "count": 7, "mean_charge": -1.35, "in_the_perfect_crystal": -1.35}]}}}, "second_code": {"method": "Our DFT code repeated the stable states in r²SCAN as single points on VASP's structures and spins, with its own PAW files and its own energies of the elements. It then searched each for a lower electronic state, with the spin free and the atoms held. The structures, the band edges, any change in a larger supercell and any hydrogen-like estimate are taken from the first calculation, so those aren't checked.", "formation_energy_from_the_elements_in_mid_gap": {"dft_eV": -0.16, "difference_as_percent": 56.9}, "search_by_charge": {"+2": "It found no state more than 0.05 eV lower.", "0": "It found no state more than 0.05 eV lower."}}}, "HSE06": {"method": {"name": "HSE06 supercell at one k-point, with the atoms relaxed from where r²SCAN left them after a search in PBEsol, and corrected for its size, with r²SCAN's changes of energy in a larger supercell of 144 atoms", "program": "Our DFT code, after the semilocal runs in VASP 6.6.1, with our own scripts for the search, the relaxations and the size correction", "known_error": "As it's run here, against 33 measured levels of 4d and 5d metals on a site (21 in Si or Ge), this method was 0.12 eV off on average, or 10% of the gap (32% at worst), and mostly too high, where guessing mid-gap is 26% off. Any that it didn't find in the gap (6) count as at its edge. That passed our mark. The tests of the method as it's run here weren't blind: the calculation, and our rules for which values count, were refined after results on those cases had been seen, though nothing was fitted to them."}, "values": {"host_band_gap_eV": 5.29, "stable_charges": [0], "further_charges_may_be_stable": true, "transition_levels": []}}, "DD-RSH-CAM": {"method": {"name": "DD-RSH-CAM supercell at one k-point, with the atoms relaxed from where r²SCAN left them after a search in PBEsol, and corrected for its size, with r²SCAN's changes of energy in a larger supercell of 144 atoms", "program": "Our DFT code, after the semilocal runs in VASP 6.6.1, with our own scripts for the search, the relaxations and the size correction", "known_error": "As it's run here, against 31 measured levels of 4d and 5d metals on a site (21 in Si or Ge), this method was 0.17 eV off on average, or 13% of the gap (32% at worst), and mostly too high, where guessing mid-gap is 25% off. Any that it didn't find in the gap (6) count as at its edge. That passed our mark. It gave no value for 2 more. The tests of the method as it's run here weren't blind: the calculation, and our rules for which values count, were refined after results on those cases had been seen, though nothing was fitted to them."}, "values": {"host_band_gap_eV": 6.33, "stable_charges": [0], "further_charges_may_be_stable": true, "transition_levels": []}}}, "formation_energy_from_the_elements_in_mid_gap": {"about": "The guest comes from its element at 0 K, and any atom that it replaces returns to its own, so no compound limits their chemical potentials. The Fermi level is in the middle of HSE06's gap, and each method has its own lowest charge there. The elements have r²SCAN's structures and magnetic orders in each method, but for weak moments and moves worth under 0.05 eV, and any change that r²SCAN found in a larger supercell is added in each. Unless it's noted otherwise, the r²SCAN and rev-vdW-DF2 values are VASP's, shifted by our DFT code's difference from it on single points in r²SCAN. The HSE06 value comes from the same code and supercells as its levels, with no dispersion forces. The rev-vdW-DF2 value comes from single points in VASP on r²SCAN's structures and spins, at each charge within 0.5 eV of the lowest in r²SCAN. HSE06's and rev-vdW-DF2's formation energies haven't been checked against measurements. HSE06's value rests on elemental Hf and Zr, and a hybrid is poorly suited to a metal with partly filled d bands. The shift of VASP's values is 0.21 eV upwards.", "r²SCAN": {"program": "VASP, shifted towards our DFT code", "charge": 0, "energy_eV": -0.16}, "HSE06": {"program": "our DFT code", "charge": 0, "energy_eV": -0.11, "by_charge_with_fermi_level_at_valence_band_top_eV": {"0": -0.11}}, "rev-vdW-DF2": {"program": "VASP, shifted towards our DFT code", "charge": 0, "energy_eV": -0.11}, "agreement": {"on_the_sign": "they agree", "spread_eV": 0.05, "spread_as_percent_of_the_mean_size": 39}}, "explaining_quantities": {"about": "These are for the first supercell, and the charges that came out stable, except those whose energy is only an estimate. Each functional relaxes from the last one's structure, and stops once it's predicted to gain under 8 meV more (16 in r²SCAN, after its first step), so distances may be a few hundredths of an Å off its own minimum, or still the last one's. One k-point can split bonds that should be equal, by as much as 6% for a soft centre in a narrow gap, and so a splitting of that size doesn't show a real distortion. A guest's move off its site may be false too. Orbitals are Kohn–Sham ones at the supercell's one k-point, which misses the band edges, and count from that functional's own valence-band top with no correction for the cell's charge, so they aren't transition levels. The nearest atoms needn't all be bonded.", "host_band_edges_on_r²SCAN's_structure_with_the_mean_potentials_aligned": {"r²SCAN": {"valence_band_top_eV": 0.0, "conduction_band_bottom_eV": 4.15}, "HSE06": {"valence_band_top_eV": -0.7, "conduction_band_bottom_eV": 4.51}}, "host_static_permittivity_in_r²SCAN_principal_values": [16.5, 21.0, 22.8], "r²SCAN": {"moments_and_shares": "within VASP's atomic spheres", "nearest_atoms_of_the_replaced_atom_Å": {"O": [2.06, 2.07, 2.15, 2.16, 2.17, 2.26, 2.26]}, "by_charge": {"+2": {"is_settled": false, "no_atom_moved_in_this_functional": true, "nearest_atoms_Å": {"O": [2.04, 2.05, 2.08, 2.11, 2.15, 2.16, 2.28]}, "guest_off_its_site_Å": 0.21, "largest_move_of_a_host_atom_Å": 0.92, "the_cell's_moment_μB": 0, "highest_filled_orbital": {"eV": -0.06, "percent_on_the_guest": 0}, "lowest_empty_orbital": {"eV": 3.41, "percent_on_the_guest": 1}}, "0": {"no_atom_moved_in_this_functional": true, "nearest_atoms_Å": {"O": [2.04, 2.06, 2.14, 2.14, 2.15, 2.24, 2.25]}, "guest_off_its_site_Å": 0.01, "largest_move_of_a_host_atom_Å": 0.02, "the_cell's_moment_μB": 0, "highest_filled_orbital": {"eV": -0.03, "percent_on_the_guest": 0}, "lowest_empty_orbital": {"eV": 4.34, "percent_on_the_guest": 1}}}}, "HSE06": {"moments_and_shares": "Hirshfeld's and Voronoi's, in our DFT code", "nearest_atoms_of_the_replaced_atom_Å": {"O": [2.06, 2.06, 2.15, 2.15, 2.17, 2.26, 2.27]}, "by_charge": {"+2": {"is_settled": false, "nearest_atoms_Å": {"O": [2.05, 2.06, 2.09, 2.12, 2.16, 2.18, 2.27]}, "guest_off_its_site_Å": 0.22, "largest_move_of_a_host_atom_Å": 0.94, "the_cell's_moment_μB": 0, "highest_filled_orbital": {"eV": -0.07, "percent_on_the_guest": 0}, "lowest_empty_orbital": {"eV": 5.03, "percent_on_the_guest": 1}}, "0": {"nearest_atoms_Å": {"O": [2.06, 2.07, 2.15, 2.15, 2.16, 2.26, 2.26]}, "guest_off_its_site_Å": 0.01, "largest_move_of_a_host_atom_Å": 0.01, "the_cell's_moment_μB": 0, "highest_filled_orbital": {"eV": -0.05, "percent_on_the_guest": 0}, "lowest_empty_orbital": {"eV": 5.48, "percent_on_the_guest": 1}}}}, "DD-RSH-CAM": {"moments_and_shares": "Hirshfeld's and Voronoi's, in our DFT code", "nearest_atoms_of_the_replaced_atom_Å": {"O": [2.05, 2.07, 2.14, 2.14, 2.16, 2.27, 2.29]}, "by_charge": {"+2": {"is_settled": false, "nearest_atoms_Å": {"O": [2.05, 2.06, 2.1, 2.11, 2.15, 2.18, 2.28]}, "guest_off_its_site_Å": 0.23, "largest_move_of_a_host_atom_Å": 0.95, "the_cell's_moment_μB": 0, "highest_filled_orbital": {"eV": -0.07, "percent_on_the_guest": 0}, "lowest_empty_orbital": {"eV": 6.17, "percent_on_the_guest": 2}}, "0": {"nearest_atoms_Å": {"O": [2.05, 2.07, 2.14, 2.14, 2.15, 2.27, 2.28]}, "guest_off_its_site_Å": 0.0, "largest_move_of_a_host_atom_Å": 0.01, "the_cell's_moment_μB": 0, "highest_filled_orbital": {"eV": -0.06, "percent_on_the_guest": 0}, "lowest_empty_orbital": {"eV": 6.52, "percent_on_the_guest": 1}}}}}, "structure": {"host": {"relaxed_in": "r²SCAN", "relaxed_by": "our DFT code", "cell": {"a": 5.153, "b": 5.225, "c": 5.33, "beta": 99.41}, "sites": [["Zr", "4e", 0.2239, 0.0421, 0.2903], ["O", "4e", 0.0504, 0.7427, 0.5221], ["O", "4e", 0.4311, 0.167, 0.6554]], "starting_structure": "a measured one from the Crystallography Open Database"}, "defect_in_r²SCAN": {"supercell_vectors_Å": [[6.014, -5.225, -5.27], [6.014, 5.225, -5.27], [3.43, 0.0, 10.51]], "the_16_nearest_atoms_from_the_guest_by_charge_Å": {"+2, not settled": [["O", -0.57, -1.36, -1.41], ["O", 1.81, -0.91, 0.29], ["O", -0.96, -1.37, 1.24], ["O", 1.2, 1.72, 0.2], ["O", -1.42, 1.24, 1.03], ["O", -0.81, 1.2, -1.61], ["O", 1.13, 1.17, 1.6], ["Zr", -2.15, -2.48, -0.41], ["Zr", -2.6, -0.29, 2.26], ["Zr", 2.71, -0.3, 2.18], ["O", -3.33, -1.0, 0.38], ["Zr", -1.67, -0.28, -3.07], ["Zr", -2.09, 2.79, -0.4], ["Zr", -0.39, 2.43, 2.62], ["O", 1.38, -1.66, 2.93], ["Zr", 0.48, 2.42, -2.76]], "0": [["O", 1.18, 1.5, -0.72], ["O", 1.72, -1.09, 0.27], ["O", -0.65, -1.47, -1.41], ["O", 0.75, 0.65, 1.89], ["O", -1.56, 1.12, 0.97], ["O", -1.08, -1.55, 1.21], ["O", -1.13, 1.04, -1.64], ["Zr", 2.48, -0.44, 2.19], ["Zr", -0.43, 2.17, 2.62], ["Zr", 0.43, 2.17, -2.63], ["Zr", -2.23, -2.61, -0.43], ["Zr", -2.23, 2.61, -0.43], ["Zr", -2.66, -0.44, 2.2], ["Zr", -1.8, -0.44, -3.05], ["O", -3.42, -1.1, 0.29], ["O", 1.31, -1.96, 2.91]]}}}, "notes": {"on all the methods": ["Charges from +2 to −2 were calculated, in a supercell of 72 atoms whose images lie 9.6 Å apart. There, at one mean-value k-point, away from Γ, VASP relaxed 63 defect structures with PBEsol, and then, with r²SCAN, the best at each charge that the defect held. A relaxation stops, often at its first step in the second functional, once it is predicted to gain under 4 meV more in the first or 8 meV in the second (16 after its first step), and that gain is counted. One that runs out of steps may have up to 50 meV left. The size correction (after Kumagai and Oba) uses a static permittivity of 17 to 23 by axis. Of the structures in PBEsol, 16 began from random distortions, at charges of +2 and 0, and twelve of these came to no usable end. Where PBEsol left other forms near the best there, the lowest few were relaxed in r²SCAN too. That stage found no clearly lower state that is counted.", "An electron that might trap itself beside it wasn't sought.", "This Hf has no valence electron left to give once the defect's charge is 0, so at +2 the further holes are on the host's atoms.", "Only the nearest neighbours are listed, so longer bonds may be left out.", "Every value leaves out spin–orbit coupling, which in r²SCAN hardly changes the host's gap. It is strong in the 5d shell of Hf, so any level or spin that involves that shell is less sure.", "The host was relaxed with its symmetry kept. On a coarser k-mesh that both codes took, VASP's gap with the supercell's PAW files differs from our DFT code's in HSE06 by +0.003 eV (+0.1%), and in DD-RSH-CAM by +0.014 eV (+0.2%).", "DD-RSH-CAM's share of exact exchange comes from the electronic permittivity in r²SCAN, and wasn't made self-consistent. Fitted to the screening in the random-phase approximation on r²SCAN's bands, its inverse range is 1.47 Å⁻¹.", "The search can still miss a lower structure. In 91 settled defects of a random sample, twelve further random starting structures at each charge that they held lowered the least energy at some Fermi level by over 0.1 eV in 11, in r²SCAN's first supercell. The median of those falls was 0.4 eV (17% of the gap), and the largest 1.9 eV. Counting unstable charges too, 27 of 424 states fell by over 0.1 eV. This record's values include no such further random structures.", "To scale any error here, 0.1 eV is 1.9% of this crystal's gap in HSE06. The tests and other runs of ours that the methods' notes cite mostly used earlier builds of the programs."], "on r²SCAN": ["Aligned by the mean electrostatic potential, HSE06's valence-band top lies 0.70 eV below r²SCAN's, and its conduction-band bottom 0.36 eV above r²SCAN's, whose gap is 4.15 eV with the supercell's settings. Unless it is said below, a deep level stays put while those edges move, so its depth changes by that edge's shift.", "With r²SCAN, VASP also relaxed the states that are stable or nearly so in a larger supercell, of 144 atoms whose images lie 12.5 Å apart, and corrected them likewise. That changed their energies by +0.10 eV at +2, +0.01 eV at +1 with the hole trapped, +0.02 eV at +1 with the hole trapped in another way and 0.00 eV at 0. The results include those changes, while the structures and the relaxation that follows a capture are the first cell's. Any other charge takes the change of the nearest one that was repeated without a trapped carrier. Counting from the valence-band top, the first cell alone gave (+2/0) at 0.56 eV. Not all of that is settled.", "At a charge of 0, it has 7 O at 2.04 to 2.25 Å, where Zr had 7 O at 2.05 to 2.27 Å. At a charge of +2, it has 7 O at 2.04 to 2.28 Å, where Zr had 7 O at 2.05 to 2.27 Å, and one O atom has moved 0.9 Å off its site, and two O have formed a bond of 1.50 Å.", "The following capture's numbers are only for information, and aren't settled, since the energy of one of its two charges isn't. At a charge of +1 the defect can capture an electron from the conduction-band bottom, which frees 4.79 eV. The atoms then move, by 2.3 amu^½ Å in mass-weighted distance, and give 0.96 eV to phonons, so the emission peaks at 3.83 eV. Of that relaxation, 0.31 eV is the correction for the cell's size, mostly for the ions' polarisation beyond it. The motion and its forces are only those within the cell. By the forces that set off that motion, the phonons' mean energy is 52 meV, and so the Huang–Rhys factor is 19. That makes the band 0.53 eV wide at half its height in the cold, and 0.60 eV at 300 K. The two states' parabolas cross 3.8 eV up, which is the classical barrier to capture without light. Any error in HSE06's gap passes into these energies. This capture is at the level (+1/0), 0.42 eV above the valence-band top and 4.79 eV below the conduction-band bottom. That isn't among the levels above, since the state at a charge of +1 misses being stable by 0.09 eV where it comes nearest. In that state the hole traps itself. 62% of its orbital is on one O, with 16% in all on two more O nearby. The first O's bond to Hf, of 2.04 Å, lengthens by 0.10 Å, and its 2 bonds to Zr, of 2.07 to 2.16 Å, lengthen by between 0.09 and 0.12 Å.", "Where Hf has a partly filled d or f shell, its levels are less sure, since r²SCAN misplaces such a shell.", "At a charge of +2, but for the move of the valence-band top to HSE06's, holes are bound hardly more deeply than in the perfect crystal, if at all, and may lie on the host. So that charge isn't counted. Whether a charge more positive than 0 is stable isn't known, since that turns on an energy that this method can't give.", "These numbers aren't settled, and are only for information. With the Fermi level at the valence-band top, the formation energy came out at −1.00 eV at a charge of +2 and −0.41 eV at +1. Counted from the valence-band top, the runs put the level (+2/0) at 0.50 eV.", "O₂ is taken as no richer than at 1000 K and 1 bar, and all else is at 0 K.", "HSE06 often makes so wide a gap too narrow, by a few tenths of an eV or, in the widest, by over 2 eV, so levels may lie further from one edge or both than is given, and one just inside the true gap may be missed. The edges' error also passes into the formation energies of charged states, and of those with a shallow or localised carrier.", "The chemical potentials rest on energies at 0 K in r²SCAN, by our DFT code, of the elements, the host and any competing phases, each relaxed within its symmetry and searched for lower magnetic states in small cells. Those phases were picked from lists of known and predicted crystals by earlier calculations and learned potentials' estimates, so one may have been missed. Unmeasured cells that seem to be only the host with a little of the guest weren't counted.", "The formation energy depends only on the difference between the two chemical potentials, and other pairs may give the same."], "on HSE06": ["Our DFT code then relaxed the perfect cell and three of the defect's structures in HSE06, on the same lattice. The perfect cell's atoms moved by up to 0.01 Å, which gained 0.04 eV, and the defect's structures were given the same moves beforehand. The valence-band top and the gap of 5.29 eV are HSE06's by our DFT code for the crystal's own cell, whose atoms were relaxed likewise, but on a k-mesh and with its symmetry kept. That widened the gap by 0.08 eV.", "The study in r²SCAN has these doubts. At a charge of +2, but for the move of the valence-band top to HSE06's, holes are bound hardly more deeply than in the perfect crystal, if at all, and may lie on the host. So that charge isn't counted. Whether a charge more positive than 0 is stable isn't known, since that turns on an energy that this method can't give. The hybrid started only from its structures, so a level beside a charge of +2 isn't settled here either.", "At a charge of +2, some of the holes are in a bond between the host's own O atoms. In HSE06 the lowest such bond that we found in the perfect crystal, calculated likewise, has its own level (+2/0) 0.67 eV above the valence-band top. The defect's state in HSE06 lies 0.06 eV higher than it would with such holes in such bonds far away, so they are taken as the host's, and that method counts no charge from +2 up. Whether a charge more positive than 0 is stable isn't known.", "At each structure's end our DFT code searched for a lower electronic state, with the net spin free. The atoms were held in that search, so it can miss a state that is lower only once they have moved. For the states that count it found none more than 0.03 eV lower.", "With r²SCAN, VASP also relaxed the states that are stable or nearly so in a larger supercell, of 144 atoms whose images lie 12.5 Å apart, and corrected them likewise. That changed their energies by +0.10 eV at +2, +0.02 eV at +1 and 0.00 eV at 0. HSE06 wasn't run in that cell, and its energies at those charges are given the same changes. Any other charge takes the change of the nearest one that was repeated without a trapped carrier. Where its own hole is spread and not trapped, that state takes the change of the one without it.", "As the Fermi level rises through the gap, the defect's charge seems to go from +2 to 0. (+2/0) isn't settled, and came out 0.64 eV above the valence-band top and 4.65 eV below the conduction-band bottom. It takes more than one electron at once (negative U), and there the charge +1 lies 0.43 eV higher. No negative state was found to be stable in the gap.", "Counting from the valence-band top, the study from r²SCAN's energies, in HSE06's gap of 5.21 eV on r²SCAN's structure, has (+2/0) at 0.50 eV. Not all of that study's levels are settled.", "At a charge of 0, it has 7 O at 2.06 to 2.26 Å, where Zr had 7 O at 2.05 to 2.27 Å. At a charge of +2, it has 7 O at 2.05 to 2.27 Å, where Zr had 7 O at 2.05 to 2.27 Å, and one O atom has moved 0.9 Å off its site, and two O have formed a bond of 1.47 Å.", "The defect's own relaxation in HSE06 gained 0.04 eV at +2, 0.04 eV at +1 and 0.01 eV at 0.", "The following capture's numbers are only for information, and aren't settled, since one of its two states isn't counted as stable. At a charge of +2 the defect can capture an electron from the conduction-band bottom, which frees 4.22 eV. The atoms then move, by 5.6 amu^½ Å in mass-weighted distance, and give 3.77 eV to phonons, so the emission peaks at 0.45 eV. Of that relaxation, 0.29 eV is the correction for the cell's size, mostly for the ions' polarisation beyond it. The motion and its forces are only those within the cell. By the forces that set off that motion, the phonons' mean energy is 47 meV, and so the Huang–Rhys factor is 80. That makes the band 0.99 eV wide at half its height in the cold, and 1.17 eV at 300 K. The two states' parabolas cross 0.01 eV up, which is the classical barrier to capture without light. Any error in HSE06's gap passes into these energies. This capture is at the level (+2/+1), 1.06 eV above the valence-band top and 4.22 eV below the conduction-band bottom. That isn't among the levels above, since the state at a charge of +1 misses being stable by 0.43 eV where it comes nearest. In that state, with one unpaired electron and 73% of the atoms' spin on one O, it has 7 O at 2.05 to 2.25 Å, where Zr had 7 O at 2.05 to 2.27 Å.", "Where Hf has a partly filled d or f shell, its levels are less sure, since its starting structures and spins come from semilocal functionals, and a hybrid too can misplace such a shell.", "HSE06 often makes so wide a gap too narrow, by a few tenths of an eV or, in the widest, by over 2 eV, so levels may lie further from one edge or both than is given, and one just inside the true gap may be missed."], "on DD-RSH-CAM": ["Our DFT code then relaxed the perfect cell and three of the defect's structures in DD-RSH-CAM, on the same lattice. The perfect cell's atoms moved by up to 0.06 Å, which gained 0.17 eV, and the defect's structures were given the same moves beforehand. The valence-band top and the gap of 6.33 eV are DD-RSH-CAM's by our DFT code for the crystal's own cell, whose atoms were relaxed likewise, but on a k-mesh and with its symmetry kept. That widened the gap by 0.17 eV. DD-RSH-CAM's share of exact exchange falls from 100% at short range to 21% at long range, which is the inverse of the crystal's electronic permittivity, and is half way between at 0.3 Å. Where a band edge is made of d levels whose shell isn't full, DD-RSH-CAM's gap can be far too wide: by 1 to 3 eV in the monoxides from MnO to NiO (Liu et al., 2020, J. Phys.: Condens. Matter 32, 015502). In our tests it is 0.7 eV too wide in TiO₂, whose shell is empty, and in LiCoO₂, whose cobalt has no moment, it is 6.5 eV where HSE06 gives 4.2.", "The study in r²SCAN has these doubts. At a charge of +2, but for the move of the valence-band top to HSE06's, holes are bound hardly more deeply than in the perfect crystal, if at all, and may lie on the host. So that charge isn't counted. Whether a charge more positive than 0 is stable isn't known, since that turns on an energy that this method can't give. The hybrid started only from its structures, so a level beside a charge of +2 isn't settled here either.", "At a charge of +2, some of the holes are in a bond between the host's own O atoms. In DD-RSH-CAM the lowest such bond that we found in the perfect crystal, calculated likewise, has its own level (+2/0) 1.36 eV above the valence-band top. The defect's state in DD-RSH-CAM lies 0.06 eV higher than it would with such holes in such bonds far away, so they are taken as the host's, and that method counts no charge from +2 up. Whether a charge more positive than 0 is stable isn't known.", "At each structure's end our DFT code searched for a lower electronic state, with the net spin free. The atoms were held in that search, so it can miss a state that is lower only once they have moved. For the states that count it found none more than 0.03 eV lower.", "With r²SCAN, VASP also relaxed the states that are stable or nearly so in a larger supercell, of 144 atoms whose images lie 12.5 Å apart, and corrected them likewise. That changed their energies by +0.10 eV at +2, +0.02 eV at +1 and 0.00 eV at 0. DD-RSH-CAM wasn't run in that cell, and its energies at those charges are given the same changes. Any other charge takes the change of the nearest one that was repeated without a trapped carrier. Where its own hole is spread and not trapped, that state takes the change of the one without it.", "As the Fermi level rises through the gap, the defect's charge seems to go from +2 to 0. (+2/0) isn't settled, and came out 1.33 eV above the valence-band top and 5.00 eV below the conduction-band bottom. It takes more than one electron at once (negative U), and there the charge +1 lies 0.27 eV higher. No negative state was found to be stable in the gap.", "Counting from the valence-band top, the study from r²SCAN's energies, in HSE06's gap of 5.2 eV, has (+2/0) at 0.50 eV. That puts (+2/0) 4.70 eV below HSE06's conduction-band bottom. Not all of that study's levels are settled.", "At a charge of 0, it has 7 O at 2.05 to 2.28 Å, where Zr had 7 O at 2.05 to 2.30 Å. At a charge of +2, it has 7 O at 2.05 to 2.28 Å, where Zr had 7 O at 2.05 to 2.30 Å, and one O atom has moved 0.9 Å off its site, and two O have formed a bond of 1.45 Å.", "The defect's own relaxation in DD-RSH-CAM gained 0.06 eV at +2, 0.10 eV at +1 and 0.01 eV at 0.", "The following capture's numbers are only for information, and aren't settled, since one of its two states isn't counted as stable. At a charge of +2 the defect can capture an electron from the conduction-band bottom, which frees 4.73 eV. The atoms then move, by 5.5 amu^½ Å in mass-weighted distance, and give 4.09 eV to phonons, so the emission peaks at 0.63 eV. Of that relaxation, 0.28 eV is the correction for the cell's size, mostly for the ions' polarisation beyond it. The motion and its forces are only those within the cell. By the forces that set off that motion, the phonons' mean energy is 39 meV, and so the Huang–Rhys factor is 105. That makes the band 0.94 eV wide at half its height in the cold, and 1.18 eV at 300 K. The two states' parabolas cross 0.02 eV up, which is the classical barrier to capture without light. Any error in DD-RSH-CAM's gap passes into these energies. This capture is at the level (+2/+1), 1.60 eV above the valence-band top and 4.73 eV below the conduction-band bottom. That isn't among the levels above, since the state at a charge of +1 misses being stable by 0.27 eV where it comes nearest. In that state, with one unpaired electron and 83% of the atoms' spin on one O, it has 7 O at 2.05 to 2.26 Å, where Zr had 7 O at 2.05 to 2.30 Å.", "Where Hf has a partly filled d or f shell, its levels are less sure, since its starting structures and spins come from semilocal functionals, and a hybrid too can misplace such a shell."]}, "run_times": ["HSE06 single point, with a search for lower states, in our DFT code (72 atoms): 295 s on 8 vCPUs (AMD EPYC).", "HSE06 relaxation, with a search for lower states, in our DFT code (72 atoms): 188 s on 8 vCPUs (AMD EPYC).", "HSE06 band edges of the host in our DFT code (12 atoms): 12 s on 16 vCPUs (AMD EPYC).", "HSE06 relaxation of the host's own cell in our DFT code (12 atoms): 41 s on 8 vCPUs (AMD EPYC).", "HSE06 band edges of the host in our DFT code (12 atoms): 31 s on 8 vCPUs (Intel Xeon).", "HSE06 relaxation, with a search for lower states, in our DFT code, 3 runs (72 atoms): 16 to 24 s each on one H200.", "DD-RSH-CAM single point, with a search for lower states, in our DFT code (72 atoms): 439 s on 8 vCPUs (AMD EPYC).", "DD-RSH-CAM relaxation, with a search for lower states, in our DFT code (72 atoms): 479 s on 8 vCPUs (AMD EPYC).", "DD-RSH-CAM band edges of the host in our DFT code (12 atoms): 20 s on 16 vCPUs (AMD EPYC).", "DD-RSH-CAM relaxation of the host's own cell in our DFT code (12 atoms): 230 s on 8 vCPUs (Intel Xeon).", "DD-RSH-CAM band edges of the host in our DFT code (12 atoms): 51 s on 8 vCPUs (AMD EPYC).", "DD-RSH-CAM relaxation, with a search for lower states, in our DFT code, 3 runs (72 atoms): 24 to 47 s each on one H200.", "HSE06 single point, with a search for lower states, in our DFT code (72 atoms): 17 s on one H200.", "DD-RSH-CAM single point, with a search for lower states, in our DFT code (72 atoms): 26 s on one H200.", "HSE06 single point of a reference in our DFT code, 2 runs (2 atoms): 41 to 61 s each on 8 vCPUs (AMD EPYC).", "r²SCAN single point, with a search for lower states, in our DFT code, 3 runs (72 atoms): 36 to 40 s each on 8 vCPUs (AMD EPYC).", "r²SCAN single point of a reference in our DFT code, 2 runs (2 atoms): 7 to 8 s each on 8 vCPUs (AMD EPYC)."]}